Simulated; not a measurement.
{"property": "binding of a point defect to a dislocation", "host": "AlAs", "host_structure": "zinc-blende", "dislocation": "90° Shockley partial", "burgers_vector": "1/6⟨112⟩, 2.32 Å long", "line": "⟨110⟩", "glide_plane": "{111}", "core": "Al core", "form": "glide set, with the double-period reconstruction", "defect": "Cu in place of Al", "series": ["Substitutes for Al, and its vacancy, at the 90° Shockley partial (Al core; double period) in AlAs, by defect", "Cu in place of Al at the dislocations of AlAs, by dislocation"], "definition": "The defect's energy in the perfect crystal less that at its best place found at the core, each over the same cell without it, so that a positive value means attraction. The defect is defined by the atoms added and removed, and may take any shape. The main value has the Fermi level at the middle of each method's own gap, and on each side the charge that HSE06 makes stable there, among those found. The cores' own bands keep their filling.", "cell": "A periodic cell of 576 atoms, 16.1 Å long along the line, has two straight dislocations of opposite sign, joined by a ribbon of intrinsic stacking fault. Each lies 20 Å from the nearest other, and the cell was strained to cancel its mean stress, except along the line. The two cores are chemically unlike, and can carry opposite charges, which shifts each one's electrostatic potential. One dislocation takes the defect.", "method": "Plane-wave PAW DFT in our DFT code, at 0 K, with no vibrations or spin–orbit coupling. Every run has a cutoff of 330 eV (the middle of its fade, and below the program's default for many elements), with our DFT code's larger frozen core for As, and Gaussian smearing of 0.01 eV. r²SCAN relaxed the structures, at its own lattice. The values in HSE06 and a dielectric-dependent r²SCAN hybrid (12.1% exact exchange, which is 1/ε∞ in r²SCAN) are single points on those. Each supercell's energy follows our DFT code's search for lower electronic states, magnetic ones included. The reference is a perfect supercell of 576 atoms with the same length along the line. Forces are under 0.02 eV/Å, at the k-point (¼, ¼, ¼). Charged cells have Kumagai and Oba's correction, with r²SCAN's static permittivity (a mean of 10.3), and the two cells are aligned by the potential at the atoms farthest from the cores. A charge counts only where our own test finds its carriers bound to the defect, and not spread through the cell or along a core. A carrier that only a hybrid's own relaxation would trap is missed.", "search": "At the core the learned potential PET-MAD made 64 relaxations, from unlike sites and from random leaps. At each charge of the main search another learned potential relaxed 44 starts. DFT relaxed 25 structures: the lowest of those and some sites picked for their strain or bonding, and at other charges its own lowest and some with a bond opened, and some for their likeness to the crystal's best. The perfect crystal was searched likewise, with 7 in DFT.", "known_errors": "This kind of calculation missed its small check against measurements. In Si, r²SCAN binds neutral O 44% and neutral B 90% more strongly than measured, and neutral Au 53% more weakly, though measurements average over sites. A weaker check of sites, mostly against images of nitride alloys, passed with 9 of 10: in eight cases in GaN, AlN and diamond (four from one experiment) r²SCAN puts the solute on the observed side of the core, as its size alone would, and in GaN it picks the dislocation that gathers more Al, but not the one that gathers more Mg. Binding energies in other hosts, and the charge levels, are unchecked. In 15 repeats, a cell with 1.8 times the atoms changed r²SCAN's binding by 0.025 eV (3%) on average, and by up to 0.08 eV (20%) for a charged dopant in GaAs. In 5, a longer line changed it by 0.016 eV (1%) on average. In 29 random cases, two searches from different seeds, one twice as wide and neither with exchanges of atoms, gave main values within 0.05 eV in 25. For a vacancy and an interstitial in SiC they differed by 0.6 and 0.7 eV (19 and 66%). In 6 cases the energy at some charge differed by over 0.1 eV, so the other charges and the levels are less sure. On 67 bindings in 14 semiconductors, r²SCAN in VASP differed by 0.024 eV (2%) on average, and at most by 0.18 eV (43%), for Cu in InP. That leaves out five in which VASP ended in another spin state, and those in which it gave no value. In 58 tests of r²SCAN, PBEsol and RPBE on small cells, these settings gave forces within 0.5% of those at 600 eV with the default cores.", "doubts": ["A charged defect's binding here includes the electrostatic potential of a charged line, which depends on the distance to the other core, and in a real crystal on its screening."], "charge": {"at_the_core": 2, "in_the_perfect_crystal": -1}, "binding_energy_eV": {"r²SCAN": 1.55, "HSE06": 1.92, "dielectric-dependent r²SCAN hybrid": 1.74}, "by_charge": {"+3": {"r²SCAN at the core": "3 As + 1 Al at 2.33–2.81 Å, 1.0 μB, but not stable while the clean core is neutral, so the core itself may hold these carriers", "r²SCAN in the perfect crystal": "not calculated"}, "+2": {"r²SCAN at the core": "3 As + 1 Al at 2.33–2.80 Å, 0.0 μB", "r²SCAN in the perfect crystal": "leaves holes in a band"}, "+1": {"r²SCAN at the core": "3 As + 1 Al at 2.34–2.74 Å, 1.0 μB", "r²SCAN in the perfect crystal": "4 As at 2.40–2.41 Å, 3.0 μB", "binding_eV": {"r²SCAN": 2.92, "HSE06": 3.34}}, "0": {"r²SCAN at the core": "3 As + 1 Al at 2.33–2.63 Å, 0.0 μB", "r²SCAN in the perfect crystal": "4 As at 2.37–2.43 Å, 2.0 μB", "binding_eV": {"r²SCAN": 1.99, "HSE06": 2.23}}, "−1": {"r²SCAN at the core": "not calculated", "r²SCAN in the perfect crystal": "4 As at 2.40 Å, 1.0 μB"}, "−2": {"r²SCAN at the core": "changes the other dislocation's bonds, probably by passing carriers to it", "r²SCAN in the perfect crystal": "4 As at 2.38–2.39 Å, 0.0 μB"}}, "charge_levels": {"about": "Transitions between the charges that count, in eV above the perfect crystal's valence edge, so with no shallow, hydrogen-like ones. HSE06 has only the charges that r²SCAN makes stable in or near its gap, at the core or in the crystal. The core's are given only within the window in which the clean core stays neutral, as judged by the clean array's bands and by opening a bond to trap two carriers. Here it's narrowed by a deeper trap, which separate runs found by relaxing a guest's charged form without the guest.", "r²SCAN": {"crystal's_gap": 1.81, "in_the_perfect_crystal": {"+1/0": 0.06, "0/−1": 0.41, "−1/−2": 0.95}, "window": [0.81, 1.29], "at_the_core": {"+2/+1": 0.87, "+1/0": 0.99}, "binding_eV_with_the_Fermi_level_at_the_window's_ends": [1.83, 0.78]}, "HSE06": {"crystal's_gap": 2.09, "in_the_perfect_crystal": {"+1/0": 0.08, "0/−1": 0.47, "−1/−2": 1.05}, "window": [0.97, 1.68], "at_the_core": {"+2/+1": 1.15, "+1/0": 1.2}, "binding_eV_with_the_Fermi_level_at_the_window's_ends": [2.14, 0.39]}}, "by_place": {"about": "r²SCAN's binding at each unlike place that it relaxed, with the charge 0 there and in the perfect crystal. It leaves out 2 where the defect didn't hold that charge or the other dislocation changed, which may be lower.", "columns": ["x from the core's middle (Å)", "y", "the clean site's volume (% over the crystal's)", "nearest atoms", "binding (eV)"], "rows": [[2.9, 0.7, 6.2, "3 As + 1 Al at 2.33–2.63 Å, with 0 μB, for 2 in the crystal", 1.99], [-3.2, 0.7, 5.0, "3 As + 1 Al at 2.33–2.62 Å, with 0 μB, for 2 in the crystal", 1.98], [-0.5, 0.7, 1.8, "3 As + 1 Al at 2.33–2.76 Å, with 0 μB, for 2 in the crystal", 1.92], [0.1, 0.7, 2.3, "3 As at 2.33–2.36 Å, with 0 μB, for 2 in the crystal", 1.91], [-0.2, -2.8, 6.4, "4 As at 2.41–2.43 Å, with 0 μB, for 2 in the crystal", 0.9], [-1.2, 3.8, -5.0, "4 As at 2.36–2.38 Å, with 0 μB, for 2 in the crystal", 0.84], [9.2, -9.4, 0.0, "4 As at 2.40 Å, with 0 μB, for 2 in the crystal", "between the dislocations"]]}, "structures_in_r²SCAN": {"about": "Of the main states. Atoms are given in Å from the guest, with z along the line, and at the core y normal to {111}. The crystal's nearest neighbours are 2.46 Å apart. A Löwdin charge depends on its basis, and suits only a comparison of the two places.", "clean_core": {"period_ang": 8.03, "in_8.03_ang_of_line": {"rings_of_3_4_5_or_7_atoms": {"5": 4, "7": 8}, "atoms_without_their_four_usual_neighbours": {"Al bonded to 1 Al and 3 As": 4}}, "shortest_and_longest_bonds_ang": {"Al–As": [2.4, 2.6], "Al–Al": [2.57, 2.58]}, "least_and_greatest_bond_angle_deg": [92, 136]}, "at_the_core": {"ang_from_the_core's_middle": 0.9, "side": "the extra half-plane's (compressed)", "clean_site's_Voronoi_volume_percent_over_the_crystal's": 1.8, "clean_site's_neighbours": {"Al": 1, "As": 3}, "electron's_potential_energy_at_the_clean_site_over_the_far_atoms'_eV": 1.01, "nearest_atoms": "3 As + 1 Al at 2.33–2.80 Å", "ang_off_its_site": 0.46, "host_atoms_that_moved_over_0.3_bonds": 2, "Lowdin_charge_e": 0.72, "moment_added_to_the_cell_muB": 0.0, "charge_correction_eV": 0.28, "atoms": ["Cu 0.00 0.00 0.00", "As 0.27 2.30 0.24", "As 0.53 -1.02 -2.06", "As 0.41 -1.03 2.16", "Al -2.21 -0.14 -1.71", "Al -2.38 -0.15 2.27", "Al 3.10 -0.24 -1.74", "As -3.41 -1.08 0.26", "Al -0.72 3.16 -1.78", "Al 3.14 -0.21 2.28", "Al -0.75 3.17 2.23", "Al 0.43 -3.49 -1.81", "Al 2.53 3.08 0.25", "As -2.94 2.21 -1.78", "Al 0.40 -3.52 2.28", "As -2.97 2.23 2.29", "As 4.22 -1.11 0.28", "Al 0.28 -0.07 4.37"]}, "in_the_perfect_crystal": {"nearest_atoms": "4 As at 2.40 Å", "ang_off_its_site": 0.01, "host_atoms_that_moved_over_0.3_bonds": 0, "Lowdin_charge_e": 0.82, "moment_added_to_the_cell_muB": 1.0, "guest's_Hirshfeld_moment_muB": 0.3, "charge_correction_eV": 0.08, "atoms": ["Cu 0.00 0.00 0.00", "As -2.28 -0.75 0.05", "As 1.13 -0.84 1.94", "As 1.18 -0.75 -1.95", "As -0.03 2.40 -0.07", "Al 1.17 -3.19 -1.98", "Al -2.30 -3.19 0.03", "Al -1.15 3.24 1.94", "Al 2.27 3.24 -0.03", "Al 3.42 -0.03 1.99", "Al 0.02 -0.03 3.96", "Al -3.45 0.01 -1.95", "Al 0.03 0.01 -3.97", "Al 1.18 -3.26 2.04", "Al -3.50 -0.01 2.00", "Al 3.48 -0.01 -2.04", "Al -1.16 3.30 -2.02"]}}, "run_times": ["r²SCAN relaxation of the host alone in the dipole's cell, with a search for lower electronic states, in our DFT code (576 atoms): 30 s on one H100.", "a search of a defect's sites and shapes, with the learned potential PET-MAD, 2 runs (576 atoms): 185 to 568 s each on 16 vCPUs (AMD EPYC).", "r²SCAN relaxation of the defect in the dipole's cell, with a search for lower electronic states, in our DFT code, 25 runs (576 atoms): 50 to 235 s each on one H100.", "relaxations with a learned potential, and not DFT, 10 runs (576 atoms): 3 to 22 s each on one shared H100.", "r²SCAN relaxation of the host after the guest has left, in the dipole's cell, with a search for lower electronic states, in our DFT code, 3 runs (576 atoms): 37 to 136 s each on one H100.", "HSE06 single point of the defect in the dipole's cell, with a search for lower electronic states, in our DFT code, 5 runs (576 atoms): 62 to 68 s each on one H100.", "HSE06 single point of the host alone in the dipole's cell, with a search for lower electronic states, in our DFT code (576 atoms): 49 s on one H100.", "r²SCAN relaxation of carriers that the clean core traps, in the dipole's cell, with a search for lower electronic states, in our DFT code, 2 runs (576 atoms): 29 to 52 s each on one H100.", "HSE06 single point of carriers that the clean core traps, in the dipole's cell, with a search for lower electronic states, in our DFT code (576 atoms): 49 s on one H100.", "dielectric-dependent r²SCAN hybrid single point of the defect in the dipole's cell, with a search for lower electronic states, in our DFT code (576 atoms): 79 s on one H100.", "dielectric-dependent r²SCAN hybrid single point of the host alone in the dipole's cell, with a search for lower electronic states, in our DFT code (576 atoms): 77 s on one H100.", "r²SCAN relaxation of the host alone in the perfect supercell, with a search for lower electronic states, in our DFT code (576 atoms): 24 s on one H100.", "r²SCAN relaxation of the defect in the perfect supercell, with a search for lower electronic states, in our DFT code, 7 runs (576 atoms): 39 to 397 s each on one H100.", "HSE06 single point of the defect in the perfect supercell, with a search for lower electronic states, in our DFT code, 4 runs (576 atoms): 60 to 100 s each on one H100.", "HSE06 single point of the host alone in the perfect supercell, with a search for lower electronic states, in our DFT code (576 atoms): 50 s on one H100.", "dielectric-dependent r²SCAN hybrid single point of the defect in the perfect supercell, with a search for lower electronic states, in our DFT code (576 atoms): 118 s on one H100.", "dielectric-dependent r²SCAN hybrid single point of the host alone in the perfect supercell, with a search for lower electronic states, in our DFT code (576 atoms): 72 s on one H100."]}